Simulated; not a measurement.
{"formula": "Ti2Ru3As2", "space_group": "R3m", "property": "point defect", "of": {"defect": "Ru vacancy", "site": ["Ru", "3a", 0, 0, 0.8719]}, "method": {"name": "HSE06 supercell at one k-point, with the atoms held where r²SCAN left them after a search in PBEsol, and corrected for its size", "program": "VASP 6.6.1, with our DFT code for the band gap and the permittivities, and pydefect 0.10.1 for the correction"}, "notes": ["VASP then ran HSE06 on one of the defect's structures and on the perfect cell, with the atoms held. Those are the states that were stable in r²SCAN or might become so, and the hybrid hasn't tested any other charge. The valence-band top is the perfect cell's highest level, moved by r²SCAN's step from its k-point to the true top, and the gap of 0.9 eV is HSE06's by our DFT code."], "caution": "Some of these results are doubtful; see the notes after them.", "values": {"host_band_gap_eV": 0.89, "stable_charges": null, "transition_levels": [{"charges": "0/-1", "above_valence_band_eV": null, "below_conduction_band_eV": null}, {"charges": "-1/-2", "above_valence_band_eV": null, "below_conduction_band_eV": null}]}, "structure": {"cell": {"a": 4.211, "c": 20.565}, "sites": [["Ti", "3a", 0, 0, 0], ["Ti", "3a", 0, 0, 0.4889], ["Ru", "3a", 0, 0, 0.1227], ["Ru", "3a", 0, 0, 0.6173], ["Ru", "3a", 0, 0, 0.8719], ["As", "3a", 0, 0, 0.2523], ["As", "3a", 0, 0, 0.7403]], "relaxed_in": "r²SCAN", "starting_structure": "a calculated one from the Open Quantum Materials Database"}, "ground_state": {"method": "r²SCAN", "program": "our DFT code", "energy_above_hull_meV_per_atom": 29, "magnetic_order": "none"}, "notes_on_the_results": {"notes": ["Charges from +2 to −2 were calculated, in a supercell of 77 atoms whose images lie 11.1 Å apart. There, at one mean-value k-point, away from Γ, VASP relaxed ten defect structures with PBEsol, and then, with r²SCAN, the best at each charge that the defect held. A relaxation stops, often at its first step in the second functional, once it is predicted to gain under 4 meV more in the first or 8 meV in the second, and that gain is counted. One that runs out of steps may have up to 50 meV left. The size correction (after Kumagai and Oba) uses a static permittivity of 49 to 54 by axis. Of three sites it is on the one that is lowest at a charge of 0, by 0.45 and 1.41 eV in PBEsol. Its other charges were started only there, and on another site its levels may differ.", "As the Fermi level rises through the gap, the defect's charge seems to go from 0 to −1, then −2. (0/−1) isn't settled: at a charge of 0, a further hole may well be held like the one before it, but this method can't show by how much. (−1/−2) isn't settled: at a charge of −1, its hole might trap itself in so polar a crystal, and no distortion that would trap it was calculated. It isn't known whether the defect can turn positive.", "Counting from the valence-band top, the study from r²SCAN's energies, in the same gap, has (0/−1) not settled; (−1/−2) not settled. Not all of that study's levels are settled.", "At a charge of −2, its 4 nearest As (at first 2.62 to 2.71 Å away) move about 0.1 Å inwards, its 4 nearest Ti (at first 2.64 Å away) move about 0.1 Å inwards, and its 6 nearest Ru (at first 2.92 to 2.97 Å away) move about 0.05 Å outwards.", "The remaining notes are on the crystal's structure and ground state.", "At its size, the gap in r²SCAN is typically 20 to 40% too narrow, by our tests, and can be under half the real one."], "on_the_method": {"known_error": "This sort of defect wasn't checked systematically, but donors' levels deeper than 0.1 eV were 0.3 eV from measured ones on average, and anion vacancies' 0.5 eV."}}, "run_times": {"this_property": ["Our DFT code, r²SCAN single point (7 atoms, 108 k-points): 7 s on 4 vCPUs (Intel Xeon).", "Our DFT code, HSE06 single point with band energies (7 atoms, 196 k-points, bands at 2 k-points): 60 s on 16 vCPUs (Intel Xeon).", "Our DFT code, r²SCAN single point with band energies (7 atoms, 196 k-points, bands at 4 k-points): 10 s on 4 vCPUs (Intel Xeon).", "Our DFT code, r²SCAN DFPT Γ-point phonons, permittivity and Born charges with their ground state (7 atoms, 392 k-points, further k-points of its own for the field's response): 32 s on 16 vCPUs (AMD EPYC).", "pydefect, finite-size charge corrections, 8 runs: 2 to 3 s each on 4 vCPUs (AMD EPYC), summing to 20 s.", "Its runs, timed or not, include those on the perfect crystal, and the semilocal search for the defect's structures."]}}